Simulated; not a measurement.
{"material": "amorphous Zr₉₃Y₇ oxide", "nominal_atomic_percent": {"O": 66.27, "Y": 2.36, "Zr": 31.37}, "how_its_cells_were_made": "The learned potential PET-MAD-S 1.6 cooled 6 melts of about 100 atoms (starting temperature 3600 to 4100 K) at 80 to 90 K/ps, with its pressure corrected to DFT's, to 45% of their starting temperature, and then to 300 K in a few ps. VASP, in r²SCAN+rVV10 without spin, then relaxed each glass's atoms and volume at 0 K. Springs kept the hot anions from pairing. So fast a quench leaves more disorder than a real glass has, and the composition may really crystallise or unmix.", "cell": "Number 3 of 6. One cell's values scatter about the glass's.", "atoms_in_the_cell": {"O": 65, "Y": 2, "Zr": 31}, "structure": {"method": "A learned potential's quench, last relaxed in r²SCAN+rVV10 by our DFT code.", "cubic_cell_side_angstrom": 10.665, "positions_angstrom": {"O": [[2.89, 5.32, 1.45], [7.65, 2.18, 5.82], [7.92, 9.38, 3.6], [8.63, 5.29, 1.16], [2.05, 7.14, 9.04], [2.86, 6.52, 5.98], [8.04, 3.52, 3.53], [5.91, 4.1, 1.73], [10.03, 5.0, 9.44], [10.01, 5.15, 6.67], [6.12, 0.61, 7.35], [9.08, 10.57, 8.75], [10.15, 3.13, 4.76], [3.62, 1.93, 8.18], [0.97, 9.76, 8.55], [1.71, 4.4, 7.51], [5.72, 9.85, 1.61], [2.35, 1.46, 5.92], [2.06, 0.37, 10.64], [4.97, 7.29, 1.79], [4.24, 4.9, 3.81], [1.35, 2.86, 9.7], [10.34, 9.46, 0.24], [8.8, 7.74, 6.37], [9.45, 7.91, 8.91], [4.67, 4.66, 6.87], [3.02, 8.71, 1.09], [7.08, 6.86, 2.9], [8.26, 2.48, 1.24], [8.37, 3.7, 7.76], [9.7, 7.9, 2.72], [0.27, 10.07, 5.54], [6.39, 1.5, 3.03], [9.59, 5.79, 4.23], [7.18, 7.75, 0.29], [6.64, 4.91, 5.09], [4.86, 6.69, 10.15], [3.61, 9.15, 9.26], [8.14, 10.5, 0.93], [1.44, 6.18, 3.52], [0.79, 7.66, 6.65], [3.51, 0.04, 3.36], [2.05, 4.05, 5.0], [4.05, 7.76, 4.03], [4.63, 2.45, 5.06], [5.81, 10.08, 4.89], [3.09, 2.55, 1.61], [6.41, 7.59, 5.14], [9.59, 2.3, 9.47], [4.72, 7.31, 7.34], [10.61, 1.16, 1.32], [10.31, 1.76, 7.09], [0.98, 9.77, 2.72], [7.01, 6.57, 7.82], [3.78, 9.87, 6.78], [3.8, 4.3, 9.6], [7.05, 2.05, 9.67], [0.95, 6.96, 0.83], [4.78, 1.01, 10.48], [0.42, 4.15, 2.02], [6.84, 4.97, 9.86], [8.28, 10.31, 6.37], [6.31, 9.5, 9.26], [9.41, 0.85, 3.7], [1.28, 2.01, 3.37]], "Y": [[6.54, 8.78, 6.93], [1.78, 5.28, 10.11]], "Zr": [[9.74, 9.93, 2.31], [5.95, 3.53, 3.63], [2.36, 3.97, 2.95], [8.5, 4.04, 5.48], [8.32, 3.68, 10.31], [3.31, 2.49, 10.21], [2.09, 0.61, 2.07], [8.29, 9.12, 10.1], [7.98, 1.51, 7.84], [10.11, 9.29, 7.13], [2.94, 7.11, 2.37], [5.81, 8.58, 3.25], [10.63, 3.51, 8.07], [8.91, 6.24, 8.05], [1.59, 8.7, 10.29], [4.61, 0.21, 8.53], [8.41, 7.42, 4.34], [5.32, 5.61, 8.6], [4.85, 6.17, 5.33], [7.53, 0.52, 4.64], [4.05, 0.5, 5.13], [9.76, 2.68, 2.68], [5.01, 8.61, 0.09], [10.25, 6.07, 2.12], [6.5, 5.94, 1.11], [6.59, 1.13, 1.0], [3.22, 3.29, 6.57], [1.04, 5.82, 5.55], [0.13, 0.76, 9.97], [0.48, 1.34, 5.24], [2.77, 8.1, 7.35]]}}, "density": {"method": "The volume that VASP's r²SCAN+rVV10 gave after the learned potential's quench.", "known_error": "It was 4% from the measured density (root mean square) in 45 oxide glasses and dense films.", "g_per_cm3": 5.54}, "thermal_conductivity": {"method": "Calculated by the harmonic theory of Allen and Feldman, in r²SCAN+rVV10 without spin, by our plane-wave PAW DFT code. That relaxed the cell's atoms again at its volume, to 0.003 eV/Å, and found its force constants by perturbation theory, at 500 eV and Γ. They were interpolated to 4×4×4 wavevectors, with the long-ranged forces of the Born charges. A mode's diffusivity sums its couplings to the others by the heat flux, and we gave that sum's delta function a Gaussian's standard deviation of 1.1 meV, which is four spacings of the lower half of the modes. The modes have Bose–Einstein statistics, and the structure is frozen at every temperature. Anharmonicity, the long free paths of sound waves, any electrons' heat and a film's interfaces are left out.", "known_error": "It usually reads low, and it failed its check on films. For about 55 bulk oxide glasses at room temperature, it gave a median 0.8 of the measured value, and 0.65 to 1.1 for eight in ten. About a quarter of those were measured as diffusivities, which we multiplied by our own heat capacities. For 19 oxide and nitride films the median was 0.8 too, but that range was 0.5 to 1.6, and it predicted the changes between one laboratory's films no better than assuming none. In–Zn and In–Ga–Zn oxides read 0.45 to 0.75, and no oxide of Hf or Zr could be checked. Other temperatures are nearly unchecked, and the cold values can be much lower still, as Si₃N₄'s was at 100 K.", "at_300_k_w_per_m_k": 1.06, "along_x_y_and_z_at_300_k_w_per_m_k": [1.03, 1.07, 1.09], "by_temperature_w_per_m_k": {"100 K": 0.511, "150 K": 0.732, "200 K": 0.885, "250 K": 0.99, "300 K": 1.06, "400 K": 1.15, "500 K": 1.2, "600 K": 1.23}}, "dielectric_response": {"method": "Perturbation theory in r²SCAN+rVV10 by our DFT code, on a shifted 2×2×2 mesh, with the ions' part from the harmonic modes at Γ. One soft mode can dominate that part in a cell.", "known_error": "These weren't themselves checked against measurements. In 356 oxide cells both constants were a median 2% above those of a method in VASP, whose static constant erred by about 25% against measured oxides. That one was 1.6 to 1.8 times too high for five of nine films with much La or Zr, and only 0.4 to 0.6 of the four highest measured constants, those of Nb₂O₅, SrTa₂O₆, LaLuO₃ and a bismuth borate.", "electronic_dielectric_constant": 4.76, "static_dielectric_constant": 24.6, "mean_born_charges_e": {"O": -2.59, "Y": 4.0, "Zr": 5.18}}, "run_times": ["r²SCAN+rVV10 relaxation, perturbation theory with a field and Allen–Feldman sums in our DFT code (98 atoms): 511 s on 16 vCPUs (AMD EPYC)."]}